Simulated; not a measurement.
{"formula": "Mn2Al4Si5O18", "space_group": "Cccm", "property": "electronic permittivity and Born charges", "method": {"name": "HSE06 perturbation theory, with the ions held, on the structure from r²SCAN+U (U = 1.7 eV on Mn), in its magnetic order", "program": "dft", "known_error": "In our tests of HSE06 on 15 magnetic insulators, beside four in which it gave no value or didn't finish, the electronic permittivity was typically 6% from the measured one, and no crystal's mean error was much over 10%, except in two compounds of Eu, whose values were 20 and 51% too high."}, "notes": ["The indices and the reflectance, at normal incidence, hold well below the gap and above the vibrations, and the polarisability is by Clausius and Mossotti's relation. A single permittivity is a mean over directions, and the single index and the reflectance follow from the mean electronic permittivity. The principal indices are listed lowest first, and the birefringence is their spread.", "Tensors have x along a and y in the plane of a and b, and a Born tensor is that of the atom at its site's listed position, with a row for each direction of the field. An element's sites are numbered in the structure's order.", "The structure's stability wasn't tested in HSE06.", "The remaining notes are on the crystal's structure and ground state.", "In our tests on oxides of divalent Mn or Ni, the gap in r²SCAN with a U was mostly too narrow, by up to 1.8 eV.", "r²SCAN+U can choose the wrong magnetic order, or give one to a crystal that really has none."], "caution": "The crystal's structure or ground state is in some doubt; see the notes after the results.", "values": {"electronic_permittivity": 2.36, "refractive_index": 1.54, "principal_refractive_indices": [1.521, 1.539, 1.546], "birefringence": 0.025, "reflectance_below_the_gap": 0.045, "electronic_polarisability_Å3_per_formula_unit": 29.9, "electronic_permittivity_tensor": [[2.37, 0, 0], [0, 2.39, 0], [0, 0, 2.31]], "born_charges_e": [{"site": "Mn", "mean": 2.29, "tensor": [[2.39, 0, -0.08], [0, 2.58, 0], [-0.09, 0, 1.9]]}, {"site": "Al1", "mean": 2.6, "tensor": [[2.7, 0.31, 0], [0.33, 2.3, 0], [0, 0, 2.8]]}, {"site": "Al2", "mean": 2.84, "tensor": [[2.65, -0.27, 0], [-0.29, 3.16, 0], [0, 0, 2.7]]}, {"site": "Si1", "mean": 2.95, "tensor": [[2.38, 0, 0], [0, 3.48, 0], [0, 0, 2.99]]}, {"site": "Si2", "mean": 3.33, "tensor": [[3.81, -0.02, 0], [-0.04, 2.98, 0], [0, 0, 3.2]]}, {"site": "Si3", "mean": 3.31, "tensor": [[3.3, 0.41, 0], [0.32, 3.43, 0], [0, 0, 3.19]]}, {"site": "O1", "mean": -1.84, "tensor": [[-3.23, -0.61, 0], [-0.6, -1.2, 0], [0, 0, -1.1]]}, {"site": "O2", "mean": -1.78, "tensor": [[-1.98, 0.96, 0], [0.91, -2.17, 0], [0, 0, -1.19]]}, {"site": "O3", "mean": -1.73, "tensor": [[-1.23, -0.46, 0], [-0.41, -2.8, 0], [0, 0, -1.15]]}, {"site": "O4", "mean": -1.73, "tensor": [[-1.44, -0.14, -0.53], [-0.14, -1.89, -0.08], [-0.63, -0.06, -1.85]]}, {"site": "O5", "mean": -1.76, "tensor": [[-1.7, -0.1, 0.24], [-0.09, -1.54, -0.56], [0.24, -0.67, -2.05]]}, {"site": "O6", "mean": -1.76, "tensor": [[-1.66, -0.1, 0.4], [-0.14, -1.58, -0.46], [0.45, -0.54, -2.03]]}]}, "measured": ["Measured: refractive index 1.537 (cordierite, single crystal, at 589 nm, least principal value).", "Measured: refractive index 1.558 (cordierite, single crystal, at 589 nm, greatest principal value)."], "structure": {"cell": {"a": 9.895, "b": 17.45, "c": 9.308}, "sites": [["Mn", "8h", 0, 0.1628, 0.25], ["Al", "8k", 0.25, 0.25, 0.25], ["Al", "8l", 0.1941, 0.9523, 0], ["Si", "4a", 0, 0, 0.25], ["Si", "8l", 0.0815, 0.6884, 0], ["Si", "8l", 0.2314, 0.365, 0], ["O", "8l", 0.0744, 0.3385, 0], ["O", "8l", 0.1864, 0.6192, 0], ["O", "8l", 0.2482, 0.455, 0], ["O", "16m", 0.0862, 0.0594, 0.3491], ["O", "16m", 0.106, 0.2574, 0.3586], ["O", "16m", 0.1973, 0.1736, 0.1417]], "relaxed_in": "r²SCAN+U (U = 1.7 eV on Mn)", "starting_structure": "a measured one from the Crystallography Open Database"}, "ground_state": {"method": "r²SCAN+U", "program": "dft", "energy_above_hull_meV_per_atom": 11, "magnetic_order": "antiferromagnetic", "kind_of_order_is_decided_in_this_method": false}, "notes_on_the_results": {"notes": ["The remaining notes are on the crystal's structure and ground state.", "Its volume ends 5% larger than in the measured structure from which it began, which is beyond the usual error.", "The magnetic order is undecided, since the lowest states are too close to rank with confidence.", "The gap depends on the order: in r²SCAN+U and on the same k-points, another state, with a net moment of 5.0 μB per formula unit, has a gap that is 0.11 eV narrower."]}, "run_times": {"this_property": ["HSE06 single point (58 atoms, 6 k-points, spin-polarised): 1.8 min on 16 vCPUs (AMD EPYC).", "HSE06 DFPT permittivity and Born charges with their ground state (58 atoms, 6 k-points, further k-points of its own for the field's response, spin-polarised): 11 min on 32 vCPUs (AMD EPYC).", "Together these used 6.4 vCPU-hours."]}}